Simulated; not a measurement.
{"formula": "Co2Pd4As3", "space_group": "Amm2", "property": "Bader charges", "method": {"name": "r²SCAN, with Bader's analysis of the density", "program": "our DFT code", "known_error": "In our tests on over 100 crystals, our DFT code's and VASP's mean charges of an element differed by 0.01 e in the median, and by about 0.3 e at most, in perchlorates, where our DFT code's match a calculation with all the electrons."}, "notes": ["Sites are numbered by element in the order of the structure's list, and are given only where an element's atoms differ by 0.05 e or more.", "A Bader charge is not an oxidation state: in a salt it's usually smaller, and in an alloy it also counts how the atoms share the space.", "Our own script averages the atoms' charges, and gives any maximum of the density on a bond between two like atoms of a non-metal or metalloid to those atoms.", "Electrons between the atoms, as in an electride, count as an atom's unless the density has a maximum there.", "The remaining notes are on the crystal's structure and ground state.", "r²SCAN puts the magnetic metals Cr, Fe and Co too low in energy beside many of their compounds, so one that has been made can seem unstable, most of all where that element is among its competing phases."], "structure": {"cell": {"a": 3.687, "b": 10.706, "c": 6.424}, "sites": [["Co", "4d", 0, 0.1291, 0], ["Pd", "2a", 0, 0, 0.3891], ["Pd", "2b", 0.5, 0, 0.7251], ["Pd", "4e", 0.5, 0.1994, 0.3347], ["As", "2b", 0.5, 0, 0.1056], ["As", "4d", 0, 0.1751, 0.6469]], "relaxed_in": "r²SCAN", "starting_structure": "a calculated one, made by putting other elements into a structure from the Materials Project or the Crystallography Open Database and relaxing it with the learned potential PET-OMat"}, "values": {"mean_charges_e": {"Co": 0.22, "Pd": -0.05, "As": -0.08}, "charges_of_unlike_sites_e": {"Pd1": -0.11, "Pd2": -0.03, "Pd3": -0.04, "As1": -0.15, "As2": -0.04}, "mean_basin_volumes_Å3": {"Co": 10.9, "Pd": 15.3, "As": 14.6}}, "ground_state": {"method": "r²SCAN", "program": "our DFT code", "energy_above_hull_meV_per_atom": 49, "magnetic_order": "none"}, "run_times": {"this_property": ["Our DFT code, r²SCAN single point with Bader charges (9 atoms, 704 k-points): 75 s on 4 vCPUs (AMD EPYC)."]}}